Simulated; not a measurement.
{"film": "amorphous ZrO₂", "guest": "Be", "charge": "+2", "method": "Plane-wave PAW DFT in our DFT code, at Γ, in fixed periodic cells with one added atom of the guest. Many starts were proposed by a learned potential, and r²SCAN found every structure here, with a cutoff of 330 eV, coarse grids and a held total spin. Energies are single points at those structures, with a free spin and the program's search for lower electronic states, in r²SCAN, r²SCAN+rVV10 and PBEsol at 570 eV, and in HSE06 and DD-PBE0 at 510 eV. (The cutoffs are smooth, and the program's warnings quote their upper ends, 10% higher.) Another method may prefer another site, spin or path than r²SCAN's. DD-PBE0 is PBE0 with 1/ε∞ of exact exchange, here 0.22. A full shell with a wide gap was tested for a magnetic state only in r²SCAN. There is no spin–orbit coupling, and no thermal or zero-point term. A cell's highest filled and lowest empty Kohn–Sham levels are given where they lie at the guest, shifted for its images, which can put them outside the gap.", "cells": "The film is modelled by 6 periodic cells, with no surface, which were chosen from 12 for a low energy and a wide gap. First the learned potential PET-MAD-S 1.6 quenched them from the melt at a median rate of about 70 K/ps, with springs to keep hot anions from pairing. r²SCAN, in an earlier build of our DFT code, then aged each by keeping whichever of over 100 local disturbances lowered it, and r²SCAN+rVV10 relaxed it to zero stress. This record uses 3 of them.", "check_against_measurements": "This film and charge haven't been checked. In the method's main check, which it missed, singly charged ions' barriers in SiO₂ and As₂Se₃ were about a quarter too low. Six looser comparisons were from 56% too low to 31% too high, and four disputed or doubtful measurements were missed by factors of 2 to 9.", "known_errors": "Cells' barriers scatter by a median 21% of their mean. A missed chain leaves a barrier too high, and a missed site too low. Searched twice as hard from another seed, 11 barriers under 2.8 eV moved by a mean of 7% (37% at worst). Higher ones are usually too high: 11 moved by a mean of 12% (39% at worst), mostly downwards. The RPA, at r²SCAN's structures, differed from 113 full shells' barriers by a mean of 4%, and VASP's r²SCAN from 14 barriers by 1%. In cells four times as large, 9 barriers at charge +1 moved by a mean of 1.4%, and 3 other saddles weren't found again. Real films have rarer and deeper traps, and other defects, than a few small cells do.", "film_alone": {"atoms_in_a_cell": {"O": 72, "Zr": 36}, "density_g_per_cm3": 5.51, "r²SCAN_permittivity_at_Γ_as_a_median_of_three_cells": {"static": 21.48, "optical": 4.61}, "gap_at_Γ_eV": {"r²SCAN": 4.1, "r²SCAN+rVV10": 4.09, "PBEsol": 3.59, "HSE06": 5.17, "DD-PBE0": 5.66}}, "definitions": "A cell's barrier is the highest top on the lowest chain of hops found that takes the guest from its lowest site to a site at least 10 Å away, and counts from the lowest site. The search, in r²SCAN, pulled the guest from the low sites in many directions, ran elastic bands between some of them, converged the saddles that mattered, and relaxed to both sides of each. The other methods were run only at the first site and r²SCAN's one or two highest tops, so they can miss their own highest. It's that atom's own barrier, with no field and no other defect. The charge is the whole cell's, and the barrier has no correction for its images. The film's strain energy is that of its atoms as they stand, with the guest taken away, over the untouched film. Its lasting change compares the last site with the first, each emptied and relaxed. Two of the film's atoms count as bonded up to 0.33 Å over their covalent radii's sum, unless both are Si, Ge, B or P and they share two or more N, O or C neighbours. A bond is listed as broken or made only if their distance also changes by over 0.5 Å, and a metal's contacts with metals, Si or Ge aren't listed.", "this_charge's_mean_energy_over_the_stablest_at_mid-gap_eV": {"r²SCAN": 0.0, "HSE06": 0.0}, "mean_barrier_eV": {"r²SCAN": 2.04, "r²SCAN+rVV10": 2.05, "PBEsol": 1.95, "HSE06": 2.05, "DD-PBE0": 2.04}, "methods_spread_percent_of_r²SCAN's": 5, "methods_agree_on_the_cells'_order": true, "rates": {"about": "log₁₀ of the rate a second of such a move, from each method's mean barrier, with an assumed prefactor of 10¹³ a second, no field, and the film and the charge unchanged. An error of 0.2 eV is 1.5 powers of ten at 400 °C.", "100 °C": {"r²SCAN": -14.6, "r²SCAN+rVV10": -14.7, "PBEsol": -13.3, "HSE06": -14.7, "DD-PBE0": -14.6, "r²SCAN's_slowest_and_fastest_cells": [-18.0, -11.7]}, "400 °C": {"r²SCAN": -2.3, "r²SCAN+rVV10": -2.3, "PBEsol": -1.6, "HSE06": -2.3, "DD-PBE0": -2.3, "r²SCAN's_slowest_and_fastest_cells": [-4.2, -0.7]}}, "by_cell": {"cell 1": {"search": "5 paths that a learned potential proposed, 557 pulls and 20 bands met 163 sites and 47 converged saddles, in 16,274 force calls, of which the last 3,680 gained little or nothing.", "barrier_eV": {"r²SCAN": 1.83, "r²SCAN+rVV10": 1.83, "PBEsol": 1.67, "HSE06": 1.78, "DD-PBE0": 1.78}, "r²SCAN": {"lowest_site": {"film's_bonds_changed": {"made": {"Zr–O": 1}}, "neighbours_Å": "O 1.62, O 1.67, O 1.68, O 1.70", "guest's_Bader_charge_e": 1.76, "cell's_moment_μB": 0, "film's_strain_energy_eV": 2.87, "atoms_within_3.6_Å_of_the_guest_xyz": "O -0.18 1.61 -0.04; O 1.61 -0.38 0.20; O -0.89 -0.97 1.04; O -0.35 -0.94 -1.38; Zr 1.04 -2.41 -0.63; O -0.05 0.98 2.53; O 1.19 1.15 -2.29; Zr 1.29 2.29 1.31; Zr -2.35 -1.96 -0.29; Zr -0.64 0.34 -3.02; Zr -2.09 0.53 2.24; Zr 2.87 0.28 -1.40; O -2.87 1.39 0.58; O 1.54 -2.45 1.46; Zr -0.06 -2.09 2.79; O 2.84 2.03 -0.26; O -3.22 -0.39 -1.39; Zr -0.57 3.30 -1.20"}, "highest_top": {"distance_from_the_lowest_site_Å": 5.2, "film's_bonds_changed_since_then": {"broken": {"Zr–O": 1}}, "neighbours_Å": "O 1.57, O 1.57, O 1.68, O 2.14", "guest's_Bader_charge_e": 1.75, "cell's_moment_μB": 0, "film's_strain_energy_eV": 3.77, "atoms_within_3.6_Å_of_the_guest_xyz": "O 0.11 1.28 0.91; O 0.13 -0.09 -1.57; O -0.42 -1.21 1.09; O 2.05 -0.58 0.21; O -2.26 0.42 -0.60; Zr 1.01 -0.07 2.24; Zr -1.68 -1.17 -1.94; Zr -1.78 2.21 0.34; Zr 1.81 -1.80 -1.53; O 2.03 1.99 -1.07; O -0.16 -2.66 -1.72; Zr 0.58 1.85 -2.58; Zr -0.52 -3.21 0.38; O -0.23 3.21 -0.62; O -2.27 -2.43 -0.42; O -2.56 0.76 2.17"}, "hops": [{"top_eV": 1.19, "neighbours_at_the_top_Å": "O 1.50, O 1.52, O 1.57", "next_site_eV": 0.71, "neighbours_there_Å": "O 1.59, O 1.61, O 1.62, O 1.64", "guest_moves_Å": 3.0, "film's_largest_move_Å": 0.8, "lesser_sites_passed": 1}, {"top_eV": 1.69, "neighbours_at_the_top_Å": "O 1.53, O 1.55, O 1.56", "next_site_eV": 1.05, "neighbours_there_Å": "O 1.58, O 1.61, O 1.63, O 1.67", "guest_moves_Å": 1.4, "film's_largest_move_Å": 0.9, "lesser_sites_passed": 1}, {"top_eV": 1.83, "neighbours_at_the_top_Å": "O 1.57, O 1.57, O 1.68, O 2.14", "next_site_eV": 0.3, "neighbours_there_Å": "O 1.60, O 1.61, O 1.61, O 1.64", "guest_moves_Å": 2.8, "film's_largest_move_Å": 0.6, "lesser_sites_passed": 1}, {"top_eV": 1.49, "neighbours_at_the_top_Å": "O 1.49, O 1.51, O 1.53", "next_site_eV": 1.01, "neighbours_there_Å": "O 1.60, O 1.64, O 1.64, O 1.76", "guest_moves_Å": 2.2, "film's_largest_move_Å": 1.6, "lesser_sites_passed": 4}, {"top_eV": 1.76, "neighbours_at_the_top_Å": "O 1.57, O 1.62, O 1.71, O 1.79", "next_site_eV": 1.32, "neighbours_there_Å": "O 1.56, O 1.65, O 1.66, O 1.71", "guest_moves_Å": 1.9, "film's_largest_move_Å": 1.4, "lesser_sites_passed": 1}], "film's_bonds_changed_at_the_end": {"broken": {"Zr–O": 6}, "made": {"Zr–O": 6}}, "lasting_change_in_the_film_eV": 0.18}}, "cell 2": {"search": "6 paths that a learned potential proposed, 233 pulls and 7 bands met 130 sites and 28 converged saddles, in 7,274 force calls, of which the last 3,576 gained little or nothing.", "barrier_eV": {"r²SCAN": 2.29, "r²SCAN+rVV10": 2.33, "PBEsol": 2.14, "HSE06": 2.23, "DD-PBE0": 2.23}, "r²SCAN": {"lowest_site": {"film's_bonds_changed": {"broken": {"Zr–O": 3}, "made": {"Zr–O": 5}}, "neighbours_Å": "O 1.58, O 1.62, O 1.64, O 1.69", "guest's_Bader_charge_e": 1.75, "cell's_moment_μB": 0, "film's_strain_energy_eV": 2.95, "atoms_within_3.6_Å_of_the_guest_xyz": "O 1.19 -1.02 -0.18; O -1.13 0.00 -1.17; O -0.78 -0.40 1.39; O 0.82 1.42 -0.39; Zr 2.60 0.36 -0.98; Zr -0.17 1.59 -2.31; Zr -2.73 0.57 0.84; O 0.20 1.84 2.25; Zr 0.24 -2.39 1.67; O -1.91 2.30 0.07; O -0.48 -2.98 -0.25; Zr -1.88 -1.92 -1.57; Zr 0.11 3.21 0.55; Zr 1.40 -2.79 -1.33; O -0.01 -2.07 -2.70; O -3.13 -1.33 0.08; O 1.74 0.83 -2.87; Zr -0.69 0.45 3.38; O 1.88 -1.51 2.54"}, "highest_top": {"distance_from_the_lowest_site_Å": 8.1, "film's_bonds_changed_since_then": {"broken": {"Zr–O": 8}, "made": {"Zr–O": 6}}, "neighbours_Å": "O 1.48, O 1.56, O 1.62", "guest's_Bader_charge_e": 1.75, "cell's_moment_μB": 0, "film's_strain_energy_eV": 4.26, "atoms_within_3.6_Å_of_the_guest_xyz": "O 0.86 0.83 0.88; O -0.51 0.62 -1.34; O -1.39 -0.53 0.63; O 0.77 -1.76 1.16; Zr -0.59 0.58 2.39; Zr -1.93 -0.90 -1.53; O -0.15 -1.70 -2.38; Zr 0.90 1.44 -2.40; Zr -0.87 -2.84 1.04; O -1.81 2.04 1.63; Zr 1.49 2.81 0.75; O 2.25 -0.16 -2.43; O 2.31 2.12 -1.08; O -0.30 3.48 -0.02; O -2.19 -2.69 -0.60; Zr -3.33 0.86 0.85"}, "hops": [{"top_eV": 1.61, "neighbours_at_the_top_Å": "O 1.50, O 1.54, O 1.65, O 1.96", "next_site_eV": 0.08, "neighbours_there_Å": "O 1.56, O 1.63, O 1.67, O 1.69", "guest_moves_Å": 3.7, "film's_largest_move_Å": 0.6, "lesser_sites_passed": 3}, {"top_eV": 2.28, "neighbours_at_the_top_Å": "O 1.49, O 1.51", "next_site_eV": 0.41, "neighbours_there_Å": "O 1.59, O 1.60, O 1.62", "guest_moves_Å": 4.4, "film's_largest_move_Å": 1.2, "lesser_sites_passed": 5}, {"top_eV": 1.08, "neighbours_at_the_top_Å": "O 1.48, O 1.49", "next_site_eV": 0.27, "neighbours_there_Å": "O 1.55, O 1.55, O 1.59", "guest_moves_Å": 1.7, "film's_largest_move_Å": 0.6}, {"top_eV": 1.31, "neighbours_at_the_top_Å": "O 1.54, O 1.57, O 1.67, O 2.09", "next_site_eV": 0.58, "neighbours_there_Å": "O 1.59, O 1.62, O 1.62, O 1.62", "guest_moves_Å": 2.7, "film's_largest_move_Å": 0.6, "lesser_sites_passed": 2}, {"top_eV": 2.29, "neighbours_at_the_top_Å": "O 1.48, O 1.56, O 1.62", "next_site_eV": 1.51, "neighbours_there_Å": "O 1.52, O 1.59, O 1.62, O 1.82", "guest_moves_Å": 2.3, "film's_largest_move_Å": 1.8}, {"top_eV": 2.14, "neighbours_at_the_top_Å": "O 1.51, O 1.58, O 1.69, O 2.10", "next_site_eV": 0.66, "neighbours_there_Å": "O 1.58, O 1.59, O 1.61", "guest_moves_Å": 2.4, "film's_largest_move_Å": 1.7, "lesser_sites_passed": 1}], "film's_bonds_changed_at_the_end": {"broken": {"Zr–O": 7}, "made": {"Zr–O": 4}}, "lasting_change_in_the_film_eV": -0.29}}, "cell 3": {"search": "4 paths that a learned potential proposed, 253 pulls and 10 bands met 122 sites and 21 converged saddles, in 7,412 force calls, of which the last 3,720 gained little or nothing.", "barrier_eV": {"r²SCAN": 2.01, "r²SCAN+rVV10": 2.0, "PBEsol": 2.03, "HSE06": 2.14, "DD-PBE0": 2.1}, "r²SCAN": {"lowest_site": {"film's_bonds_changed": "none", "neighbours_Å": "O 1.55, O 1.62, O 1.63, O 1.64", "guest's_Bader_charge_e": 1.74, "cell's_moment_μB": 0, "film's_strain_energy_eV": 2.74, "atoms_within_3.6_Å_of_the_guest_xyz": "O -0.52 -1.39 -0.44; O 1.59 -0.25 -0.14; O -0.14 0.75 1.44; O -0.55 1.21 -0.95; Zr 1.92 1.64 0.66; Zr 1.21 -1.66 -1.67; Zr -1.77 1.92 0.66; O -2.46 -0.26 1.07; O 0.42 -1.90 2.08; Zr -0.99 -0.62 2.72; O -0.21 -0.83 -2.93; Zr -2.36 -2.04 -0.16; Zr -1.63 0.62 -2.67; O 0.51 3.14 0.57; Zr 2.41 -1.71 1.38; O 2.48 0.17 2.24; O 2.01 2.27 -1.43"}, "highest_top": {"distance_from_the_lowest_site_Å": 2.9, "film's_bonds_changed_since_then": {"broken": {"Zr–O": 1}}, "neighbours_Å": "O 1.51, O 1.56, O 1.63, O 2.11", "guest's_Bader_charge_e": 1.74, "cell's_moment_μB": 0, "highest_filled_level": {"over_the_film's_valence_edge_eV": -0.12, "share_on_the_guest": 0.01}, "film's_strain_energy_eV": 4.62, "atoms_within_3.6_Å_of_the_guest_xyz": "O 1.48 0.31 0.05; O -0.36 -1.41 -0.55; O -0.88 1.17 -0.72; O -1.14 -0.30 1.75; Zr -2.40 0.22 0.21; Zr 1.56 -1.46 -1.36; O 0.96 0.16 -2.63; Zr 0.76 2.06 -2.13; Zr 2.12 1.99 1.05; O 1.06 3.08 -0.22; O 1.78 -2.73 0.42; O 1.25 1.50 2.74; O -1.42 -0.90 -3.02; Zr -0.05 0.17 3.50; O 1.93 -1.44 2.64"}, "hops": [{"top_eV": 2.01, "neighbours_at_the_top_Å": "O 1.51, O 1.56, O 1.63, O 2.11", "next_site_eV": 0.82, "neighbours_there_Å": "O 1.58, O 1.62, O 1.64, O 1.69", "guest_moves_Å": 4.6, "film's_largest_move_Å": 1.6, "lesser_sites_passed": 7}, {"top_eV": 1.57, "neighbours_at_the_top_Å": "O 1.54, O 1.54, O 1.59", "next_site_eV": 0.82, "neighbours_there_Å": "O 1.53, O 1.56, O 1.59", "guest_moves_Å": 3.3, "film's_largest_move_Å": 1.3, "lesser_sites_passed": 2}, {"top_eV": 1.39, "neighbours_at_the_top_Å": "O 1.61, O 1.71, O 1.78, O 1.96", "next_site_eV": 1.01, "neighbours_there_Å": "O 1.55, O 1.57, O 1.67", "guest_moves_Å": 1.9, "film's_largest_move_Å": 0.6, "lesser_sites_passed": 1}, {"top_eV": 1.47, "neighbours_at_the_top_Å": "O 1.47, O 1.48", "next_site_eV": 1.0, "neighbours_there_Å": "O 1.54, O 1.58, O 1.60", "guest_moves_Å": 1.1, "film's_largest_move_Å": 0.8, "lesser_sites_passed": 1}, {"top_eV": 1.63, "neighbours_at_the_top_Å": "O 1.55, O 1.63, O 1.70, O 2.08", "next_site_eV": 1.03, "neighbours_there_Å": "O 1.62, O 1.62, O 1.64, O 1.67", "guest_moves_Å": 1.4, "film's_largest_move_Å": 0.9}, {"top_eV": 1.53, "neighbours_at_the_top_Å": "O 1.51, O 1.57, O 1.59, O 2.21, Zr 2.46", "next_site_eV": 0.0, "neighbours_there_Å": "O 1.55, O 1.62, O 1.63, O 1.64", "guest_moves_Å": 1.9, "film's_largest_move_Å": 0.9}], "film's_bonds_changed_at_the_end": "none", "lasting_change_in_the_film_eV": 0.0}}}, "run_times": ["further relaxations at one charge, in r²SCAN at the searches' cutoff, in our DFT code, 3 runs (109 atoms): 53 to 62 s each on one H100.", "a stretch of the search for hops, in r²SCAN at the searches' cutoff, in our DFT code, 8 runs (109 atoms): 296 to 579 s each on one H100.", "searches for saddles and their ends with a learned potential, and not DFT, 6 runs (109 atoms): 320 to 411 s each on one shared H100.", "saddles from proposed paths, in r²SCAN at the searches' cutoff, in our DFT code, 3 runs (109 atoms): 82 to 93 s each on one H100.", "bands that could complete a lower chain, in r²SCAN at the searches' cutoff, in our DFT code, 3 runs (109 atoms): 31 to 41 s each on one H100.", "single points in r²SCAN, with the search for lower states, in our DFT code, 11 runs (108 to 109 atoms): 106 to 763 s each on 8 vCPUs (AMD EPYC 9755).", "single points in r²SCAN, then r²SCAN+rVV10, then PBEsol, with the search for lower states, in our DFT code, 8 runs (109 atoms): 163 to 418 s each on 8 vCPUs (AMD EPYC 9755).", "single points in HSE06, then DD-PBE0, with the search for lower states, in our DFT code, 8 runs (109 atoms): 15 to 38 s each on one H100.", "relaxations of the film with the guest taken out, in r²SCAN at the searches' cutoff, in our DFT code, 3 runs (108 atoms): 191 to 363 s each on 4 vCPUs (AMD EPYC 9755)."]}